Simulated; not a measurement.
{"conductor": "Cu (fcc)", "boundary": "Σ3 (112)[1-10] symmetric tilt boundary", "disorientation_deg": 60.0, "guest": "Mg", "series": ["The resistance that guests add to the Σ3 (112)[1-10] symmetric tilt boundary of Cu (fcc)", "The resistance that Mg adds to conductors' grain boundaries"], "method": "Landauer transmission at zero bias between two semi-infinite perfect crystals, from plane-wave PAW DFT in our DFT code, in r²SCAN, PBEsol and LAK (the meta-GGA of Lebeda, Aschebrock and Kümmel), all on one structure. The junction's potential comes from a slab of 79 atoms, with about 15 Å or more of each crystal, k-points that span 38 Å or more, a Gaussian smearing of 0.1 eV and no search for lower electronic states. Each crystal's potential comes from a bulk run of its own. The plane waves fade out smoothly around 450 eV in r²SCAN, 360 eV in PBEsol and 570 eV in LAK. The conductance per area, G, is averaged over the electrons' energies at 300 K, with the atoms at rest, and is summed over 2,099 inequivalent k-points in r²SCAN, which the program refined. With G₁ and G₂ the perfect crystals' ballistic conductances, the specific resistance is 1/G − (1/G₁ + 1/G₂)/2, a formula that takes the arriving electrons' directions to be randomised. 1 fΩ m² is 10⁻¹⁵ Ω m². Those sizes and methods are of the cell with 6.39 guests per nm². The clean boundary has the same cutoffs, in its own repeat.", "structure_found_by": "The clean boundary is flat, ordered and at 0 K. 1,000 trials on interatomic potentials, ranked by the learned potential PET-MAD, proposed its forms. r²SCAN relaxed the best in a periodic bicrystal, whose boundaries are about 21 Å apart, and this is the lowest that ended soundly, or the simplest that ties with it. It was then set between two perfect crystals at r²SCAN's lattice, which were held at the offset of that bicrystal's grains, and r²SCAN relaxed the 27 Å between them again, in a slab with about 7 Å or more of each. At 1.6 guests per nm², a learned potential proposed the guest's sites, r²SCAN relaxed 7 of them, and the lowest sound one was taken. Each denser cell starts from that site in a smaller repeat, with no new search, so it needn't be the lowest form at its coverage, and whether it would form wasn't calculated. Every cell was relaxed as a bicrystal with guests at one of its two boundaries, whose grains could part and slide, and then between perfect crystals as the clean one was. The guests are an ordered array, and not a random one. The dilute guest had no moment over 0.1 μB, so no cell has spin.", "tests": "On 15 ordered grain boundaries in 11 conductors, 25 Å of each crystal in the slab changed the resistance by at most 0.5%. Relaxing a region about 10 Å thicker around each of those boundaries changed its resistance by at most 2%. As a second code, SIESTA with TBtrans repeated 200 of our smaller ordered boundaries in PBEsol, on the same structures and by the same formula. Of those, 95 had a guest, and 183 were drawn at random. It gave no result on 2 more. Our DFT code's whole resistance differed from SIESTA's by a median 1.3%, and by at most 20%. In seven null tests, in which the guest was the host's own atom in a shaken supercell, the resistance came within 1.5% of the clean boundary's, and our margin for a real change is twice that. Without the refined run, what the guests add in the main method moved by a median 0.2% of the clean boundary's resistance, and by at most 3%, in 51 cells of 19 cases. A null test at copper's coherent twin was then 3.6% off, so without that run the margin is 7% at a boundary that reflects under a tenth.", "lab_check": "We found no usable measurement of what a known amount of an impurity adds to a boundary's resistance. On elemental metals' clean boundaries this method missed its lab check, as in earlier studies, since real polycrystals resisted up to several times as much.", "the_dilute_site": {"about": "In r²SCAN, PBEsol and RPBE, on r²SCAN's structures, scaled to each method's lattice, at a fixed length and at 0 K. A negative energy favours the boundary over the guest's lowest site in the bulk. In 20 tests, twice the area moved such an energy by about 0.04 eV on average (3 to 6% of the mean size), and by 0.2 eV at most. The lab check above isn't of these energies.", "sort": "in place of Cu", "distance_from_the_boundary's_plane_A": 0.89, "segregation_energy_eV": {"r²SCAN": -0.33, "PBEsol": -0.32, "RPBE": -0.29}}, "by_coverage": [{"guests_per_nm2": 1.6, "guests'_spacing_along_their_rows_and_between_those_A": [8.0, 7.8], "doubts": ["Some of these results are doubtful; see the notes after them."], "results": {"r²SCAN": {"specific_resistance_fOhm_m2": 0.135, "conductance_per_fOhm_m2": 0.9768, "perfect_crystal's_ballistic_conductance_per_fOhm_m2": 1.13, "percent_of_channels_reflected": 13.2, "program's_estimate_of_the_k_sum's_error_in_the_conductance_percent": 0.5}, "PBEsol": {"specific_resistance_fOhm_m2": 0.133, "conductance_per_fOhm_m2": 0.9796, "perfect_crystal's_ballistic_conductance_per_fOhm_m2": 1.13, "percent_of_channels_reflected": 13.1, "program's_estimate_of_the_k_sum's_error_in_the_conductance_percent": 0.4}, "LAK": {"specific_resistance_fOhm_m2": 0.139, "conductance_per_fOhm_m2": 0.9718, "perfect_crystal's_ballistic_conductance_per_fOhm_m2": 1.12, "percent_of_channels_reflected": 13.5, "program's_estimate_of_the_k_sum's_error_in_the_conductance_percent": 0.5}}, "clean_boundary's_specific_resistance_fOhm_m2": {"r²SCAN": 0.105, "PBEsol": 0.104, "LAK": 0.109}, "added_resistance_fOhm_m2": {"r²SCAN": 0.03, "PBEsol": 0.029, "LAK": 0.03}, "added_as_percent_of_the_clean": {"r²SCAN": 29, "PBEsol": 28, "LAK": 28}, "agreement": "All 3 methods with a value have it raise the resistance, by 28% to 29%.", "in_r²SCAN": {"guest's_neighbours_within_1.25_times_its_shortest_bonds_A": {"Cu": [2.52, 2.56, 2.56, 2.6, 2.6, 2.62, 2.63, 2.66, 2.86, 2.86, 2.92, 2.92, 2.97]}, "widening_over_the_clean_boundary_A": 0.13, "grains'_slide_from_the_start_A": 0.17, "largest_change_in_a_distance_under_3.5_A_from_the_start_A": 0.05, "guest's_Bader_charge_e": 1.59}, "notes_on_the_results": {"doubts": ["In r²SCAN and PBEsol and LAK this cell or the clean one lacks the second, refined self-consistent run, so their difference is less sure."]}}, {"guests_per_nm2": 3.19, "guests'_spacing_along_their_rows_and_between_those_A": [5.1, 6.2], "doubts": ["Some of these results are doubtful; see the notes after them."], "results": {"r²SCAN": {"specific_resistance_fOhm_m2": 0.152, "conductance_per_fOhm_m2": 0.9625, "perfect_crystal's_ballistic_conductance_per_fOhm_m2": 1.13, "percent_of_channels_reflected": 14.6, "program's_estimate_of_the_k_sum's_error_in_the_conductance_percent": 0.4}, "PBEsol": {"specific_resistance_fOhm_m2": 0.149, "conductance_per_fOhm_m2": 0.9659, "perfect_crystal's_ballistic_conductance_per_fOhm_m2": 1.13, "percent_of_channels_reflected": 14.4, "program's_estimate_of_the_k_sum's_error_in_the_conductance_percent": 0.4}, "LAK": {"specific_resistance_fOhm_m2": 0.155, "conductance_per_fOhm_m2": 0.958, "perfect_crystal's_ballistic_conductance_per_fOhm_m2": 1.13, "percent_of_channels_reflected": 14.9, "program's_estimate_of_the_k_sum's_error_in_the_conductance_percent": 0.3}}, "clean_boundary's_specific_resistance_fOhm_m2": {"r²SCAN": 0.105, "PBEsol": 0.104, "LAK": 0.109}, "added_resistance_fOhm_m2": {"r²SCAN": 0.047, "PBEsol": 0.045, "LAK": 0.046}, "added_as_percent_of_the_clean": {"r²SCAN": 44, "PBEsol": 44, "LAK": 42}, "agreement": "All 3 methods with a value have it raise the resistance, by 42% to 44%.", "in_r²SCAN": {"guest's_neighbours_within_1.25_times_its_shortest_bonds_A": {"Cu": [2.5, 2.56, 2.56, 2.57, 2.57, 2.63, 2.63, 2.65, 2.93, 2.93, 2.96, 2.96, 3.01]}, "widening_over_the_clean_boundary_A": 0.22, "grains'_slide_from_the_start_A": 0.3, "largest_change_in_a_distance_under_3.5_A_from_the_start_A": 0.44, "guest's_Bader_charge_e": 1.59}, "notes_on_the_results": {"doubts": ["In r²SCAN and PBEsol and LAK this cell or the clean one lacks the second, refined self-consistent run, so their difference is less sure."]}}, {"guests_per_nm2": 6.39, "guests'_spacing_along_their_rows_and_between_those_A": [2.5, 6.2], "doubts": ["Some of these results are doubtful; see the notes after them."], "results": {"r²SCAN": {"specific_resistance_fOhm_m2": 0.156, "conductance_per_fOhm_m2": 0.9588, "perfect_crystal's_ballistic_conductance_per_fOhm_m2": 1.13, "percent_of_channels_reflected": 15.0, "program's_estimate_of_the_k_sum's_error_in_the_conductance_percent": 0.4}, "PBEsol": {"specific_resistance_fOhm_m2": 0.152, "conductance_per_fOhm_m2": 0.9637, "perfect_crystal's_ballistic_conductance_per_fOhm_m2": 1.13, "percent_of_channels_reflected": 14.6, "program's_estimate_of_the_k_sum's_error_in_the_conductance_percent": 0.3}, "LAK": {"specific_resistance_fOhm_m2": 0.161, "conductance_per_fOhm_m2": 0.9526, "perfect_crystal's_ballistic_conductance_per_fOhm_m2": 1.13, "percent_of_channels_reflected": 15.4, "program's_estimate_of_the_k_sum's_error_in_the_conductance_percent": 0.3}}, "clean_boundary's_specific_resistance_fOhm_m2": {"r²SCAN": 0.105, "PBEsol": 0.104, "LAK": 0.109}, "added_resistance_fOhm_m2": {"r²SCAN": 0.051, "PBEsol": 0.048, "LAK": 0.052}, "added_as_percent_of_the_clean": {"r²SCAN": 49, "PBEsol": 46, "LAK": 48}, "agreement": "All 3 methods with a value have it raise the resistance, by 46% to 49%.", "in_r²SCAN": {"guest's_neighbours_within_1.25_times_its_shortest_bonds_A": {"Cu": [2.51, 2.56, 2.56, 2.64, 2.64, 2.74, 2.81, 2.83, 2.83, 3.07, 3.07], "Mg": [2.53, 2.53]}, "widening_over_the_clean_boundary_A": 0.27, "grains'_slide_from_the_start_A": 0.42, "largest_change_in_a_distance_under_3.5_A_from_the_start_A": 0.33, "guest's_Bader_charge_e": 1.53}, "notes_on_the_results": {"doubts": ["From its start at the searched site the grains slid by 0.4 Å, and neighbours' distances changed by up to 0.3 Å. So the boundary has changed its form, and the added resistance includes that.", "In r²SCAN and PBEsol and LAK this cell or the clean one lacks the second, refined self-consistent run, so their difference is less sure."]}}], "the_boundary": {"about": "In r²SCAN, for the clean boundary in the periodic bicrystal. A bond joins atoms within 3.05 Å. An atom is disturbed if its neighbours lie, as a root mean square, over a tenth of the shortest bond from their places in either grain.", "lattice_constants_A": [3.576, 3.576, 3.576], "energy_J_m2": 0.663, "excess_volume_A3_per_A2": 0.1, "repeat's_area_A2": 15.7, "the_boundary's_plane_is": "no mirror or glide plane", "disturbed_atoms_per_nm2": 57.5, "net_bonds_missing_per_nm2": 6.4, "shortest_distances_A": {"bicrystal": {"Cu–Cu": 2.41}, "bulk": {"Cu–Cu": 2.53}}}, "structure_at_6.39_guests_per_nm2": {"guest's_place_among_the_atoms_between_counted_from_0": 20, "repeat_in_the_plane_A": [[2.5284, 0.0, 0.0], [0.0, 6.1932, 0.0]], "lower_crystal": {"fills_the_heights_below_A": 7.471, "vectors_A": [[-2.5284, 0.0, 0.0], [0.0, -6.1932, 0.0], [1.2642, -2.0644, 0.7299]], "atoms_A": [["Cu", -0.002, 2.609, 10.756]]}, "atoms_between_A": [["Cu", -0.002, 4.675, 7.836], ["Cu", 1.262, 2.612, 8.567], ["Cu", -0.002, 0.549, 9.296], ["Cu", 1.262, 4.678, 10.024], ["Cu", -0.002, 2.615, 10.758], ["Cu", 1.262, 0.553, 11.485], ["Cu", -0.002, 4.682, 12.208], ["Cu", 1.262, 2.619, 12.954], ["Cu", -0.002, 0.558, 13.672], ["Cu", 1.262, 4.687, 14.391], ["Cu", -0.002, 2.624, 15.156], ["Cu", 1.262, 0.565, 15.855], ["Cu", -0.002, 4.69, 16.57], ["Cu", 1.262, 2.626, 17.37], ["Cu", -0.002, 0.573, 18.027], ["Cu", 1.262, 4.686, 18.738], ["Cu", -0.002, 2.653, 19.646], ["Cu", 1.262, 0.535, 20.16], ["Cu", 1.262, 4.292, 21.128], ["Cu", -0.002, 6.106, 22.165], ["Mg", 1.262, 2.123, 22.393], ["Cu", -0.002, 4.148, 23.517], ["Cu", 1.262, 0.052, 24.287], ["Cu", -0.002, 2.111, 24.926], ["Cu", 1.262, 4.161, 25.706], ["Cu", -0.002, 0.039, 26.445], ["Cu", 1.262, 2.1, 27.145], ["Cu", -0.002, 4.164, 27.893], ["Cu", 1.262, 0.034, 28.624], ["Cu", -0.002, 2.099, 29.341], ["Cu", 1.262, 4.161, 30.081], ["Cu", -0.002, 0.032, 30.81], ["Cu", 1.262, 2.095, 31.536], ["Cu", -0.002, 4.16, 32.268], ["Cu", 1.262, 0.03, 32.999], ["Cu", -0.002, 2.095, 33.726], ["Cu", 1.262, 4.157, 34.458]], "upper_crystal": {"fills_the_heights_above_A": 34.823, "vectors_A": [[2.5284, 0.0, 0.0], [0.0, 6.1932, 0.0], [-1.2642, 2.0644, 0.7299]], "atoms_A": [["Cu", -0.002, 4.157, 32.268]]}}, "run_times": ["r²SCAN relaxation between two leads, in our DFT code (57 atoms): 13 s on one H200.", "r²SCAN relaxation of a bicrystal and its third vector, in our DFT code, 4 runs (116 to 232 atoms): 184 to 1,245 s each on 32 vCPUs (AMD EPYC, Intel Xeon).", "r²SCAN relaxation between two leads, in our DFT code, 3 runs (57 to 228 atoms): 223 to 393 s each on 32 vCPUs (AMD EPYC, Intel Xeon).", "r²SCAN transmission in our DFT code (316 atoms): 353 s on one H100.", "PBEsol transmission in our DFT code, 2 runs (79 to 316 atoms): 60 to 404 s each on one H100.", "LAK transmission in our DFT code (316 atoms): 558 s on one H100.", "r²SCAN transmission in our DFT code, 3 runs (79 to 158 atoms): 612 to 4,594 s each on 32 vCPUs (AMD EPYC, AMD EPYC 9755, Intel Xeon).", "LAK transmission in our DFT code, 3 runs (79 to 158 atoms): 373 to 4,939 s each on 32 vCPUs (AMD EPYC, Intel Xeon).", "PBEsol transmission in our DFT code, 2 runs (79 to 158 atoms): 1,483 to 2,950 s each on 32 vCPUs (AMD EPYC 9755).", "r²SCAN relaxation of a bicrystal and its third vector, in our DFT code, 2 runs (58 atoms): 71 to 89 s each on 16 vCPUs (AMD EPYC)."]}